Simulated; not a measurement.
{"formula": "Ga2GeSb", "space_group": "I-42d", "property": "Mössbauer parameters", "of": {"nucleus": "121Sb"}, "method": {"name": "r²SCAN+rVV10", "program": "dft", "known_error": "In our tests its isomer shifts missed 16 measured ones by 0.5 mm/s on average, and its quadrupole couplings missed 83 measured ones of various elements, three of them Sb's, by 10% in the median."}, "notes": ["The parameters are for atoms at rest. Velocities are for the γ ray of 37.13 keV. The coupling is eQVzz, for the ground level's tabulated quadrupole moment Q of −543 mb (Stone, IAEA, INDC(NDS)-0833, 2021).", "The isomer shift is against InSb, from the density at the nucleus by a straight line that is fitted to the measured shifts of 16 sites. In our tests that line put InSb itself at +0.47 mm/s, and not at zero. How well it ranks similar crystals hasn't been tested.", "Spin–orbit coupling is left out, which can move the gradients at and beside Sb. In our tests it moved some heavy elements' by next to nothing, and Bi's in Bi₂Se₃ by over half."], "structure": {"cell": {"a": 5.89, "c": 11.739}, "sites": [["Ga", "8d", 0.2208, 0.25, 0.125], ["Ge", "4a", 0, 0, 0], ["Sb", "4b", 0, 0, 0.5]], "relaxed_in": "r²SCAN+rVV10", "starting_structure": "a calculated one from the Alexandria database"}, "values": {"sites": {"Sb": {"isomer_shift_mm_per_s": 0.02, "quadrupole_coupling_mm_per_s": -0.06, "Vzz_1e21_V_per_m2": 0.142, "asymmetry": 0, "Vzz_axis": "along c"}}}, "ground_state": {"method": "r²SCAN+rVV10", "program": "dft", "energy_above_hull_meV_per_atom": 92, "magnetic_order": "none"}, "notes_on_the_results": {"notes": ["By Löwdin's projections, Sb's valence shell holds 1.44 s and 3.24 p electrons, of which the p orbital along the axis of Vzz holds 1.08 electrons, and the two across it 1.08 each on average. These counts move charge from anions to cations, so they compare only between sites with like neighbours, and to about 0.03 electron. In our tests an imbalance of under 0.2 electron followed the gradient poorly. In a few test crystals an s electron was worth about −19 mm/s of shift, and a p electron +1."]}, "run_times": {"this_property": ["r²SCAN+rVV10 single point with electric field gradients, 2 runs (8 atoms): 14 s (972 k-points) and 19 s (2,025 k-points) on 16 vCPUs (AMD EPYC).", "r²SCAN+rVV10 single point (8 atoms, 432 k-points): 40 s on 4 vCPUs (AMD EPYC).", "Together these used 11 vCPU-minutes."]}}